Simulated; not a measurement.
{"material": "amorphous SiO₂/largely crystalline HfO₂ with an oxide layer of 75% Ba and 25% Lu", "family": "dipole layers between amorphous silica and largely crystalline hafnia", "design": {"dopant": "Ba", "codopant": "Lu", "share": 25}, "added_cations_1e14_per_cm2": {"Ba": 5.44, "Lu": 1.81}, "method": "Learned potentials made this structure. NEP89 quenched the two films, and PET-MAD relaxed them, and then, with every mass set to 25 u, melted the middle of the stack at 5000 K, held it at 3200 K for 4.5 ps, cooled it to 1400 K in 9 ps and then to 100 K, and relaxed it. r²SCAN at 500 eV (PAW, Γ point, dipole correction) then relaxed it for up to 12 steps, towards 0.12 eV/Å. Atoms tagged 0 stayed where the potentials put them, and those tagged 2 moved as one body. The undoped stacks' and crystalline oxides' values were calculated beforehand in the DFT code, with the same PAW files. A threshold shift is the vacuum step of a blank, which is the same stack with a layer of HfO₂, less this stack's.", "check_against_measurements": "This method missed its check: for six elements, differences between mean shifts were 0.32 V off, where 0.25 was allowed and predicting no change gives 0.44. That supports a large change's direction, and not its size. The other quantities are unchecked. No measured shift was compared for Ba. No measured shift was compared for Lu.", "limits": "There is no silicon channel, gate metal or fixed charge, and the layer was put at the interface by hand. The potentials have no explicit long-range electrostatics. PET-MAD's energies favour large dipoles more than r²SCAN's do, so it probably exaggerates differences between layers. The slab's free faces can set its gap. The melt's height is fixed by an assumed volume for each oxide, which the added thickness mostly repeats.", "note": "This is one small glass. Its step scatters from glass to glass by 0.6 to 1.2 V, depending on the layer, so only the mean of many is a prediction. A state's shares are as the DFT code divides it among the atoms, and another division would give other shares.", "zero_of_the_shifts": "The blank only adds HfO₂ to HfO₂, which should shift nothing, yet its vacuum step lies 0.26 ± 0.05 V from that of the stack with no layer, for an unknown cause. So the zero of these shifts is unsure by about that much, and those from the blank were mostly more negative than the measured ones.", "threshold_shift_of_all_cells_V": {"mean": -1.091, "standard_error": 0.083, "cells": 128, "mean_from_the_stack_with_no_layer": -0.827}, "r2SCAN": {"vacuum_step_hafnia_less_silica_eV": -0.061, "slab_gap_eV": 4.002, "highest_filled_state_shares": {"Si": 0.0, "O": 0.96, "Hf": 0.04, "Ba": 0.0, "Lu": 0.0}, "lowest_empty_state_shares": {"Si": 0.2, "O": 0.67, "Hf": 0.03, "Ba": 0.08, "Lu": 0.01}, "threshold_shift_V": -0.791, "largest_force_left_eV_per_angstrom": 0.119, "dopants": {"Ba": {"effective_coordination_number": 6.17, "oxygen_bond_angstrom": 2.758, "share_of_its_oxygens_on_Si": 0.68, "share_of_its_oxygens_on_Hf": 0.42}, "Lu": {"effective_coordination_number": 5.27, "oxygen_bond_angstrom": 2.159, "share_of_its_oxygens_on_Si": 0.45, "share_of_its_oxygens_on_Hf": 0.64}}, "Si_O_Si_bridges": 40, "oxygens_on_one_Si": 16, "O_O_bonds": 0}, "structure_from_the_learned_potentials": {"cell_angstrom": [10.5, 10.5, 30.0], "elements": "Si O Si O O O O O O Si O O O O Si Si O Si O Si O O O O Si O Si Si O O Si O O Si Si Si O O O Si O Si O O O Si Si Si Si O O O O O O O O O O O Si Si O O Si O O Si O O O O O O O Hf Hf O O Hf O O O Hf O O Hf O Hf O O Hf O Hf O O Hf Hf O O Hf O O Hf O O O O Hf Hf Hf O O O O O Hf O Hf O O O O O O O O Hf Hf O O O Hf Hf Hf O O O O O O Hf Hf O O Ba Ba Ba Lu O O O Ba O O O O Ba Ba Lu O", "tags": "00010100001101010001111001111001111101100101001000011001000111011110001111212111112121212121211111221211212122221112212222211211122122121222122211111111111111111", "positions_angstrom": [[9.522, 5.212, 6.628], [1.116, 10.161, 7.839], [8.882, 2.516, 6.621], [2.489, 6.98, 11.476], [2.77, 6.05, 5.796], [6.285, 3.066, 14.302], [8.828, 3.955, 5.844], [6.67, 3.954, 9.194], [2.35, 8.626, 5.914], [1.227, 9.735, 6.249], [9.883, 1.114, 15.072], [8.773, 10.169, 13.118], [7.623, 1.512, 6.354], [4.484, 8.27, 10.339], [9.323, 7.994, 6.568], [3.383, 4.552, 9.36], [2.025, 3.406, 5.533], [4.542, 7.228, 9.079], [2.175, 1.933, 7.584], [1.637, 1.513, 11.643], [8.714, 1.288, 10.599], [0.1, 1.343, 9.034], [2.794, 2.143, 12.56], [5.944, 7.46, 8.26], [6.15, 8.318, 6.88], [0.688, 0.629, 12.725], [2.52, 7.401, 15.687], [9.576, 7.896, 9.667], [2.284, 0.861, 10.24], [8.635, 5.38, 7.996], [1.447, 2.0, 6.127], [3.006, 9.403, 12.312], [6.102, 2.067, 11.041], [3.633, 8.073, 11.763], [9.653, 0.942, 13.474], [9.443, 2.642, 11.233], [1.71, 0.561, 5.406], [4.198, 3.203, 9.793], [5.915, 5.93, 14.665], [3.375, 7.465, 6.364], [9.518, 6.581, 5.786], [5.804, 1.588, 14.842], [7.717, 8.217, 6.46], [4.433, 5.741, 9.661], [3.365, 7.484, 7.989], [2.111, 4.739, 6.51], [1.299, 5.949, 11.068], [8.258, 4.146, 8.971], [6.875, 0.624, 7.521], [3.033, 4.495, 7.805], [9.944, 7.774, 8.074], [1.379, 8.256, 14.903], [9.167, 2.405, 12.837], [5.924, 9.937, 6.973], [8.842, 2.826, 8.219], [9.971, 9.506, 10.008], [4.935, 7.755, 5.909], [0.576, 4.932, 7.008], [10.242, 9.147, 5.88], [0.268, 6.931, 10.277], [9.359, 0.382, 9.392], [5.761, 2.68, 9.616], [5.98, 1.523, 8.513], [8.216, 7.73, 10.434], [4.591, 6.078, 13.773], [8.926, 3.987, 10.472], [4.18, 4.744, 12.959], [1.67, 0.915, 8.736], [10.326, 1.927, 6.25], [8.086, 10.448, 8.366], [2.01, 4.783, 10.177], [4.73, 7.415, 12.809], [6.646, 6.578, 18.794], [8.549, 9.77, 17.467], [1.489, 4.71, 24.589], [3.627, 0.212, 19.883], [8.494, 6.155, 23.059], [2.027, 1.646, 17.132], [10.121, 6.839, 18.682], [8.794, 0.018, 19.394], [3.575, 8.479, 16.24], [2.015, 1.432, 20.048], [6.737, 2.319, 22.583], [1.006, 2.422, 18.677], [1.482, 2.266, 24.527], [5.145, 8.847, 20.044], [3.238, 3.562, 24.166], [7.864, 2.982, 16.48], [6.739, 3.569, 24.17], [4.791, 3.082, 19.397], [4.992, 9.96, 24.586], [5.244, 5.03, 19.13], [10.236, 7.562, 22.568], [6.633, 7.631, 20.517], [8.179, 8.836, 20.305], [1.37, 6.55, 20.633], [8.471, 1.158, 16.605], [6.625, 2.187, 20.266], [6.742, 10.289, 22.773], [8.495, 9.967, 24.584], [3.903, 2.53, 17.544], [3.242, 5.033, 22.774], [9.918, 1.357, 18.156], [10.078, 7.759, 20.475], [10.238, 10.288, 22.762], [2.585, 9.122, 19.403], [3.237, 2.312, 22.578], [4.331, 0.663, 18.144], [4.992, 0.903, 23.064], [10.242, 8.816, 24.152], [1.49, 0.9, 23.051], [10.23, 2.316, 22.572], [7.184, 4.085, 19.619], [3.494, 6.062, 18.905], [8.513, 6.337, 20.811], [8.49, 2.274, 24.535], [4.992, 6.151, 23.062], [7.172, 1.173, 18.641], [3.243, 8.814, 24.156], [6.752, 7.567, 22.577], [3.245, 7.56, 22.573], [3.244, 10.285, 22.765], [4.986, 4.712, 24.594], [5.134, 6.165, 20.946], [5.187, 4.327, 17.141], [1.491, 7.519, 24.522], [8.337, 1.21, 20.94], [6.739, 4.516, 15.905], [1.473, 5.674, 18.608], [8.501, 7.523, 24.534], [6.741, 5.039, 22.78], [3.226, 6.272, 14.713], [8.49, 0.907, 23.057], [1.491, 6.146, 23.055], [8.592, 5.357, 18.79], [4.985, 2.269, 24.54], [10.398, 4.24, 18.864], [4.997, 7.52, 24.532], [8.491, 4.717, 24.591], [10.24, 5.033, 22.77], [6.749, 0.572, 15.652], [6.747, 8.817, 24.162], [10.237, 3.563, 24.162], [1.493, 9.96, 24.577], [5.156, 0.953, 20.981], [2.905, 0.025, 14.549], [0.12, 8.329, 12.75], [1.648, 4.139, 14.124], [4.861, 2.796, 12.532], [5.254, 0.853, 13.503], [8.091, 5.55, 16.903], [0.62, 5.48, 12.427], [6.768, 9.778, 11.58], [4.441, 1.986, 15.684], [2.37, 3.888, 18.139], [0.028, 9.551, 19.81], [0.575, 2.663, 11.198], [0.901, 9.441, 17.406], [5.879, 9.05, 17.287], [3.385, 7.524, 20.412], [1.7, 6.544, 16.829]]}, "structure_after_r2SCAN": {"cell_angstrom": [10.5, 10.5, 30.0], "elements": "Si O Si O O O O O O Si O O O O Si Si O Si O Si O O O O Si O Si Si O O Si O O Si Si Si O O O Si O Si O O O Si Si Si Si O O O O O O O O O O O Si Si O O Si O O Si O O O O O O O Hf Hf O O Hf O O O Hf O O Hf O Hf O O Hf O Hf O O Hf Hf O O Hf O O Hf O O O O Hf Hf Hf O O O O O Hf O Hf O O O O O O O O Hf Hf O O O Hf Hf Hf O O O O O O Hf Hf O O Ba Ba Ba Lu O O O Ba O O O O Ba Ba Lu O", "tags": "00010100001101010001111001111001111101100101001000011001000111011110001111212111112121212121211111221211212122221112212222211211122122121222122211111111111111111", "positions_angstrom": [[9.522, 5.212, 6.628], [1.116, 10.161, 7.839], [8.882, 2.516, 6.621], [2.491, 7.006, 11.472], [2.77, 6.05, 5.796], [6.358, 3.037, 14.288], [8.828, 3.955, 5.844], [6.67, 3.954, 9.194], [2.35, 8.626, 5.914], [1.227, 9.735, 6.249], [9.978, 1.077, 15.049], [8.805, 10.16, 13.102], [7.623, 1.512, 6.354], [4.478, 8.281, 10.319], [9.323, 7.994, 6.568], [3.385, 4.554, 9.362], [2.025, 3.406, 5.533], [4.542, 7.228, 9.079], [2.175, 1.933, 7.584], [1.655, 1.517, 11.64], [8.719, 1.292, 10.594], [0.1, 1.338, 9.028], [2.802, 2.151, 12.568], [5.944, 7.46, 8.26], [6.15, 8.318, 6.88], [0.71, 0.607, 12.684], [2.638, 7.422, 15.673], [9.578, 7.902, 9.672], [2.3, 0.865, 10.23], [8.635, 5.38, 7.996], [1.447, 2.0, 6.127], [3.082, 9.41, 12.338], [6.113, 2.066, 11.035], [3.661, 8.071, 11.762], [9.698, 0.925, 13.459], [9.46, 2.638, 11.231], [1.71, 0.561, 5.406], [4.198, 3.199, 9.773], [6.029, 5.912, 14.597], [3.375, 7.465, 6.364], [9.518, 6.581, 5.786], [5.904, 1.562, 14.852], [7.717, 8.217, 6.46], [4.439, 5.741, 9.655], [3.365, 7.484, 7.989], [2.111, 4.739, 6.51], [1.308, 5.962, 11.078], [8.258, 4.146, 8.971], [6.875, 0.624, 7.521], [3.033, 4.495, 7.805], [9.944, 7.774, 8.074], [1.478, 8.259, 14.903], [9.201, 2.388, 12.835], [5.924, 9.937, 6.973], [8.842, 2.826, 8.219], [9.977, 9.506, 10.007], [4.935, 7.755, 5.909], [0.576, 4.932, 7.008], [10.242, 9.147, 5.88], [0.257, 6.931, 10.293], [9.358, 0.378, 9.397], [5.761, 2.681, 9.615], [5.98, 1.523, 8.513], [8.194, 7.739, 10.394], [4.681, 6.063, 13.743], [8.931, 3.982, 10.472], [4.222, 4.721, 12.968], [1.67, 0.915, 8.736], [10.326, 1.927, 6.25], [8.086, 10.448, 8.366], [2.016, 4.8, 10.176], [4.792, 7.375, 12.747], [6.804, 6.608, 18.782], [8.661, 9.771, 17.487], [1.654, 4.741, 24.594], [3.765, 0.215, 19.943], [8.659, 6.186, 23.064], [2.153, 1.666, 17.129], [10.274, 6.872, 18.671], [8.931, 0.034, 19.403], [3.695, 8.506, 16.204], [2.162, 1.45, 20.037], [6.902, 2.35, 22.588], [1.134, 2.435, 18.672], [1.647, 2.298, 24.532], [5.297, 8.861, 20.069], [3.402, 3.593, 24.17], [8.002, 2.982, 16.41], [6.904, 3.6, 24.175], [4.948, 3.123, 19.405], [5.157, 9.992, 24.591], [5.405, 5.056, 19.115], [10.4, 7.593, 22.573], [6.791, 7.644, 20.527], [8.33, 8.857, 20.323], [1.518, 6.559, 20.621], [8.591, 1.156, 16.613], [6.788, 2.221, 20.274], [6.907, 10.32, 22.778], [8.66, 9.998, 24.589], [4.037, 2.53, 17.584], [3.407, 5.064, 22.779], [10.054, 1.364, 18.138], [10.224, 7.77, 20.48], [10.403, 10.319, 22.767], [2.735, 9.124, 19.416], [3.402, 2.343, 22.583], [4.459, 0.676, 18.205], [5.157, 0.935, 23.069], [10.407, 8.847, 24.157], [1.654, 0.932, 23.056], [10.395, 2.347, 22.577], [7.349, 4.11, 19.593], [3.645, 6.075, 18.893], [8.666, 6.36, 20.8], [8.655, 2.305, 24.54], [5.157, 6.182, 23.067], [7.325, 1.218, 18.63], [3.408, 8.845, 24.161], [6.917, 7.598, 22.582], [3.41, 7.592, 22.578], [3.409, 10.316, 22.77], [5.151, 4.744, 24.599], [5.302, 6.171, 20.94], [5.338, 4.331, 17.132], [1.656, 7.55, 24.526], [8.494, 1.242, 20.935], [6.861, 4.505, 15.869], [1.618, 5.687, 18.608], [8.666, 7.554, 24.539], [6.906, 5.071, 22.785], [3.34, 6.29, 14.702], [8.654, 0.939, 23.062], [1.656, 6.178, 23.06], [8.731, 5.396, 18.755], [5.15, 2.3, 24.544], [10.526, 4.264, 18.806], [5.162, 7.551, 24.537], [8.656, 4.748, 24.596], [10.405, 5.065, 22.775], [6.886, 0.558, 15.632], [6.912, 8.848, 24.167], [10.402, 3.594, 24.166], [1.658, 9.992, 24.581], [5.322, 0.988, 20.981], [2.933, 0.071, 14.58], [0.138, 8.303, 12.801], [1.726, 4.2, 14.18], [4.892, 2.761, 12.561], [5.308, 0.825, 13.527], [8.217, 5.553, 16.855], [0.653, 5.483, 12.443], [6.77, 9.776, 11.613], [4.569, 1.946, 15.731], [2.507, 3.896, 18.158], [0.166, 9.567, 19.82], [0.592, 2.659, 11.175], [1.026, 9.425, 17.442], [5.992, 9.081, 17.317], [3.539, 7.522, 20.417], [1.849, 6.548, 16.821]]}, "run_times": ["melt and quench of 2 cells with the learned potential PET-MAD, 64 runs (161 atoms): 1,954 to 5,116 s each on 4 vCPUs (AMD EPYC, Intel Xeon).", "r²SCAN relaxation, 128 runs (161 atoms): 110 to 1,022 s each on 16 vCPUs (AMD EPYC, Intel Xeon).", "HSE06 single point, 4 runs (161 atoms): 421 to 685 s each on 16 vCPUs (AMD EPYC, Intel Xeon)."]}